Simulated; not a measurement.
{"material": "amorphous Sb₂₉Se₇₁", "family": "infrared chalcogenide glasses", "design": {"base": "Se", "second": "Sb", "second_percent": 29, "third": null, "third_percent": 0, "fourth": null, "fourth_percent": 0}, "nominal_atomic_percent": {"Sb": 29.0, "Se": 71.0}, "method": "One cell of this glass, which learned potentials quenched from the melt and DFT then relaxed. One cell's values scatter about the glass's. The melts were cooled under a load, which was chosen to bring six trial glasses near their measured densities. So fast a quench leaves more disorder than a real glass has, and the composition may really crystallise or unmix. VASP then calculated the cells in r²SCAN+rVV10 at one k-point, without spin. A cell counts as relaxed if no force is over 0.15 eV/Å. A learned potential proposes how the ions follow a strain or a field, and directions in which it slides are pinned. That can leave one cell's modulus a fifth too high. The moduli are Voigt's averages, an upper bound. Neighbours are counted within 0.4 Å of the sum of their covalent radii but not across four-membered rings, and their means are over the atoms. The mean bond length averages each kind of bond's median. The formation energy is from the elements' crystals and molecules, whose runs had their own cutoff and k-meshes, with no correction. The electrons' responses are plain r²SCAN's. The spectrum is of independent electrons on a finer mesh, with the empty bands raised by HSE06's shift. Tauc's line is fitted where α is 100,000 to 400,000 per cm. The index is at 1550 nm, from that spectrum alone. The index leaves out the defects' absorption, below the Tauc gap or under 0.25 eV in r²SCAN. A nearly gapless cell's index can be a fifth from the others'.", "check_against_measurements": {"summary": "Against measurements on chalcogenide films and glasses, this method's mean error, and its root-mean-square error in a change, were: density 3% low and 4% (32 cases, and 1 with no value); Young's modulus 14% low and 20% (32 cases); index 7% high and 11% (18 cases); dielectric constant κ 4% high and 24% (8 cases, and 2 with no value); Tauc gap 22% low and 29% (27 cases). Over amorphous materials of all sorts, they were 1% high and 2% for 50 bond lengths, and 1% high and 13% for 53 coordination numbers. Between like materials the Tauc gap did no better than predicting no change. There were too few cases to judge dielectric constant κ. No formation energy or thermal conductivity was compared.", "properties": {"density": {"bar": "met", "least_change_taken_as_resolved": "10%"}, "Young's modulus": {"bar": "missed, with an error in a change of 20%, against a bar of 13% and 44% for predicting no change", "least_change_taken_as_resolved": "22%"}, "refractive index": {"bar": "missed, with an error in a change of 11%, against a bar of 3.5% and 22% for predicting no change", "least_change_taken_as_resolved": "13%"}, "mean bond length": {"bar": "missed, with an error in a change of 2.7% among films, against a bar of 2% and 22% for predicting no change", "least_change_taken_as_resolved": "4%"}, "mean coordination number": {"bar": "missed, with an error in a change of 13% (15% among films), against a bar of 10% and 69% for predicting no change", "least_change_taken_as_resolved": "17%"}}, "failed": {"Tauc gap, between like materials": "an error in a change of 29%, against a bar of 9% and 24% for predicting no change"}}, "atoms_in_the_cell": {"Sb": 28, "Se": 69}, "density_g_per_cm3": 5.028, "youngs_modulus_gpa": 19.177, "mean_bond_length_angstrom": 2.593, "formation_energy_ev_per_atom": -0.101, "bulk_modulus_gpa": 16.638, "shear_modulus_gpa": 7.331, "failures": [], "structure_from_the_learned_potential": {"cubic_cell_side_angstrom": 14.167, "positions_angstrom": {"Sb": [[5.442, 6.152, 9.807], [8.646, 8.67, 10.918], [7.853, 1.045, 7.24], [5.045, 10.179, 3.288], [5.267, 4.277, 5.066], [0.197, 13.261, 7.79], [2.151, 2.866, 11.461], [4.173, 9.587, 11.551], [11.524, 6.882, 8.491], [11.756, 8.163, 4.859], [3.467, 1.258, 3.897], [11.845, 13.236, 10.937], [6.258, 11.828, 7.047], [0.18, 6.726, 2.033], [7.562, 6.888, 3.996], [13.498, 13.917, 0.204], [2.211, 13.175, 11.745], [1.813, 12.207, 4.248], [12.489, 3.677, 0.439], [9.039, 10.592, 3.418], [5.52, 12.421, 0.21], [9.212, 12.888, 0.214], [7.907, 12.904, 10.326], [11.429, 0.455, 2.943], [1.5, 7.888, 5.012], [2.22, 9.788, 8.522], [0.115, 3.309, 3.702], [11.491, 7.084, 12.739]], "Se": [[13.42, 12.005, 12.629], [5.277, 12.716, 2.972], [8.439, 4.49, 3.349], [13.219, 8.858, 13.437], [13.624, 6.016, 9.962], [5.92, 14.078, 8.549], [5.334, 3.747, 7.743], [8.615, 5.181, 12.575], [3.306, 10.177, 5.27], [4.728, 9.331, 8.916], [13.912, 5.726, 4.867], [5.468, 4.069, 11.458], [11.425, 5.97, 0.963], [2.821, 6.232, 9.972], [1.657, 9.619, 11.093], [9.023, 7.255, 6.662], [4.96, 11.998, 11.492], [8.935, 2.96, 12.037], [2.581, 12.398, 8.564], [2.289, 12.958, 0.28], [12.86, 1.918, 6.153], [0.879, 4.084, 1.244], [12.296, 4.36, 10.937], [8.988, 13.981, 2.711], [4.818, 4.945, 1.865], [2.723, 3.527, 4.923], [11.681, 3.367, 2.914], [5.82, 2.846, 1.098], [11.041, 10.82, 1.218], [7.077, 2.672, 10.522], [11.707, 3.323, 7.609], [5.514, 7.459, 12.126], [7.442, 10.719, 0.412], [13.109, 8.42, 7.159], [2.658, 7.254, 2.782], [8.377, 5.016, 7.01], [6.911, 9.731, 5.047], [10.61, 10.43, 5.477], [9.522, 0.502, 9.255], [13.692, 9.197, 3.353], [0.723, 7.224, 13.604], [2.327, 5.56, 7.763], [3.688, 6.844, 6.375], [1.675, 2.63, 8.871], [3.911, 1.008, 11.78], [3.168, 13.716, 5.891], [11.246, 0.262, 5.601], [1.891, 10.628, 0.486], [6.506, 6.509, 1.504], [8.196, 10.991, 8.568], [3.836, 1.732, 1.2], [12.65, 12.161, 2.238], [14.012, 11.644, 5.818], [3.919, 9.571, 0.105], [11.099, 0.749, 13.831], [9.534, 3.833, 5.369], [7.094, 0.238, 13.667], [12.654, 2.429, 9.655], [9.326, 8.318, 13.413], [12.757, 11.655, 9.022], [0.833, 0.62, 3.128], [9.403, 8.099, 2.644], [8.027, 13.17, 5.672], [11.1, 8.919, 10.072], [9.916, 11.65, 11.701], [0.288, 1.083, 11.865], [6.014, 1.86, 4.541], [8.687, 6.04, 10.36], [3.814, 2.0, 8.121]]}}, "structure_relaxed_by_dft": {"cubic_cell_side_angstrom": 14.302, "positions_angstrom": {"Sb": [[5.642, 6.165, 9.881], [8.835, 8.645, 11.041], [8.063, 1.117, 7.23], [5.12, 10.203, 3.451], [5.307, 4.255, 5.21], [0.016, 13.31, 7.771], [2.013, 2.864, 11.494], [4.318, 9.786, 11.569], [11.748, 6.805, 8.733], [11.624, 8.07, 5.075], [3.508, 1.34, 3.889], [11.932, 13.268, 10.919], [6.345, 12.066, 7.05], [0.058, 6.821, 2.379], [7.426, 6.874, 3.661], [13.612, 13.887, 0.058], [2.214, 13.324, 11.787], [1.781, 12.478, 4.147], [12.439, 3.834, 0.646], [8.926, 10.679, 3.759], [5.642, 12.646, 0.135], [9.369, 12.958, 0.153], [7.916, 13.205, 10.353], [11.616, 0.254, 3.128], [1.843, 8.082, 5.233], [2.107, 9.876, 8.707], [0.033, 3.196, 3.843], [11.646, 7.128, 12.955]], "Se": [[13.608, 12.033, 12.53], [5.343, 12.685, 3.047], [8.539, 4.58, 3.302], [13.345, 8.938, 13.779], [13.904, 6.026, 10.325], [6.063, 0.071, 8.513], [5.367, 3.736, 7.835], [8.883, 5.155, 12.757], [3.309, 10.346, 5.365], [4.661, 9.564, 8.938], [13.911, 5.759, 4.755], [5.648, 4.092, 11.546], [11.62, 6.194, 1.302], [3.009, 6.278, 10.064], [1.736, 9.68, 11.279], [9.232, 7.534, 7.278], [5.079, 12.24, 11.56], [9.232, 2.972, 12.123], [2.38, 12.496, 8.605], [2.274, 13.038, 0.214], [12.944, 1.873, 6.278], [0.658, 4.064, 1.355], [12.489, 4.336, 11.128], [9.18, 13.98, 2.629], [4.745, 5.038, 1.676], [2.752, 3.645, 4.877], [11.74, 3.109, 3.061], [5.842, 2.931, 1.126], [11.063, 10.939, 0.901], [7.259, 2.673, 10.67], [11.945, 3.574, 7.588], [5.745, 7.668, 12.086], [7.591, 10.942, 0.287], [13.168, 8.344, 7.222], [2.601, 7.423, 2.866], [8.464, 5.3, 7.097], [6.962, 9.761, 5.34], [10.738, 10.484, 5.583], [9.695, 0.537, 9.231], [13.478, 9.075, 3.382], [0.634, 7.312, 14.079], [2.418, 5.654, 7.869], [3.872, 6.891, 6.446], [1.615, 2.717, 8.86], [3.855, 1.081, 11.829], [3.078, 13.956, 5.853], [11.17, 0.316, 5.791], [2.036, 10.697, 0.394], [6.433, 6.579, 1.235], [8.095, 11.146, 8.763], [3.966, 1.664, 1.167], [12.772, 12.073, 1.962], [14.076, 11.822, 5.669], [4.129, 9.759, 0.022], [11.213, 0.547, 13.902], [9.71, 4.305, 5.387], [7.403, 0.243, 13.761], [12.747, 2.534, 9.652], [9.4, 8.303, 13.562], [12.715, 11.653, 8.976], [0.916, 0.606, 2.985], [9.354, 8.291, 2.688], [8.198, 13.312, 5.679], [11.428, 8.774, 10.481], [9.901, 11.836, 11.798], [0.241, 0.977, 11.827], [6.013, 1.824, 4.61], [8.866, 6.045, 10.518], [3.771, 2.031, 8.223]]}}, "run_times": ["melt and quench on a learned NEP in LAMMPS, and an anneal on PET-MAD-S 1.6, 6 runs (97 to 103 atoms): 684 to 1,301 s each on 4 vCPUs (AMD EPYC, Intel Xeon).", "r²SCAN+rVV10 relaxation in VASP, 6 runs (97 to 103 atoms): 830 to 1,766 s each on 16 vCPUs (AMD EPYC, Intel Xeon).", "r²SCAN response to a field in VASP, 2 runs (97 to 103 atoms): 3,202 to 4,173 s each on 16 vCPUs (AMD EPYC).", "r²SCAN+rVV10 force constants in VASP, 2 runs (97 to 103 atoms): 620 to 712 s each on 16 vCPUs (AMD EPYC, Intel Xeon).", "r²SCAN+rVV10 elastic constants in VASP, 6 runs (97 to 103 atoms): 1,041 to 1,523 s each on 16 vCPUs (AMD EPYC, Intel Xeon).", "HSE06 levels in VASP, 4 runs (97 to 103 atoms): 150 to 359 s each on 16 vCPUs (AMD EPYC, Intel Xeon).", "r²SCAN optical spectrum in VASP, 4 runs (97 to 103 atoms): 449 to 939 s each on 16 vCPUs (AMD EPYC, Intel Xeon).", "r²SCAN response to a field in VASP, with no result, 2 runs: 60 to 80 s each on 16 vCPUs (Intel Xeon)."]}